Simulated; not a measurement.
{"formula": "Sr2Pd4Sb3", "space_group": "Cmce", "property": "electric field gradients and quadrupole couplings", "method": {"name": "r²SCAN", "program": "our DFT code", "known_error": "In our tests on 74 crystals, 83 quadrupole couplings of various elements lay typically 10% from the measured ones, and within 25% four times in five, though small ones can be far off."}, "notes": ["The gradients are for atoms at rest. Vzz is the tensor's principal value of largest size. A coupling is the size of eQVzz/h, for the isotope's tabulated quadrupole moment Q (Stone, IAEA, INDC(NDS)-0833, 2021). A site's number counts its element's sites in the structure's order.", "Spin–orbit coupling is left out, which can move the gradients at and beside Sb. In our tests it moved some heavy elements' by next to nothing, and Bi's in Bi₂Se₃ by over half."], "caution": "Some of these results are doubtful; see the notes after them.", "structure": {"cell": {"a": 6.422, "b": 16.404, "c": 7.554}, "sites": [["Sr", "8f", 0, 0.1025, 0.4124], ["Pd", "8e", 0.25, 0.4281, 0.25], ["Pd", "8f", 0, 0.1721, 0.0062], ["Sb", "4a", 0, 0, 0], ["Sb", "8e", 0.25, 0.2603, 0.25]], "relaxed_in": "r²SCAN", "starting_structure": "a calculated one from the Alexandria database"}, "values": {"sites": {"Sr": {"Vzz_1e21_V_per_m2": 2.61, "asymmetry": 0.2, "isotope": "87Sr", "quadrupole_coupling_size_MHz": 19.2, "highest_NQR_line_MHz": 3.2}, "Pd1": {"Vzz_1e21_V_per_m2": 13.4, "asymmetry": 0.07, "isotope": "105Pd", "quadrupole_coupling_size_MHz": 213, "highest_NQR_line_MHz": 64.0}, "Pd2": {"Vzz_1e21_V_per_m2": -1.2, "asymmetry": 0.58, "isotope": "105Pd", "quadrupole_coupling_size_MHz": 19.2, "highest_NQR_line_MHz": 5.44}, "Sb1": {"Vzz_1e21_V_per_m2": 2.85, "asymmetry": 0.29, "Vzz_axis": "at 41° to its shortest bond (to Pd)", "isotope": "121Sb", "quadrupole_coupling_size_MHz": 37.4, "highest_NQR_line_MHz": 11.0}, "Sb2": {"Vzz_1e21_V_per_m2": -18.8, "asymmetry": 0.94, "Vzz_axis": "along b (towards a neighbouring Pd)", "isotope": "121Sb", "quadrupole_coupling_size_MHz": 247, "highest_NQR_line_MHz": 66.0}}}, "ground_state": {"method": "r²SCAN", "program": "our DFT code", "energy_above_hull_meV_per_atom": 79, "magnetic_order": "none"}, "notes_on_the_results": {"notes": ["At Sb1, a coarser mesh of k-points changes the gradient by 8%.", "By Löwdin's projections, Sb1's p orbital along the axis of Vzz holds 1.18 electrons, and the two across it 1.22 each on average; Sb2's p orbital along the axis of Vzz holds 1.26 electrons, and the two across it 1.07 each on average. These counts move charge from anions to cations, so they compare only between sites with like neighbours, and to about 0.03 electron. In our tests an imbalance of under 0.2 electron followed the gradient poorly.", "The gradient at Pd1 and Pd2 is what is left of large parts that cancel. In our repeats of gradients over 0.3 × 10²¹ V/m² that passed our other checks, our DFT code's and VASP's sizes differed by over a quarter at 3 of 36 sites of Pd and 12 of 55 of Pt.", "At Sr, Pd1 and Pd2, a coarser mesh of k-points may change the gradient by up to a quarter, or by 0.04 × 10²¹ V/m² where it is small.", "Where the asymmetry is near 1, Vzz's sign and axis say little."]}, "run_times": {"this_property": ["Our DFT code, r²SCAN single point with electric field gradients, 2 runs (18 atoms): 31 s (216 k-points) and 52 s (480 k-points) on 16 vCPUs (Intel Xeon).", "Our DFT code, r²SCAN single point (18 atoms, 216 k-points): 33 s on 16 vCPUs (Intel Xeon).", "Together these used 31 vCPU-minutes."]}}